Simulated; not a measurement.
{"formula": "Ta2Ru3", "space_group": "I4/mmm", "property": "magnetic ground state among collinear orders", "method": {"name": "r²SCAN", "program": "dft", "known_error": "On metals with no moment on V to Ni or in an f shell in our tests, it told rightly whether a magnet has a net moment or is an antiferromagnet in 4 of 7, gave moments to 7 of 18 that have no magnetic order, and made weak magnets' moments several times too large. Its competing phases and elements may have used one too. Put on one zero, their energies agreed within 0.13 meV per atom in nine of ten, but about one magnetic run in fifty ended in another state."}, "notes": ["The moments are spins alone, and a site's is that within a sphere whose radius is about 0.4 of its atom's shortest bond.", "A label such as Ru1 counts that element's sites, in the structure's order.", "The values with spin–orbit coupling rest on a further run, with no atom moved and the spins started along c. All the others leave it out.", "The polarisation is averaged over about 0.1 eV."], "caution": "Some of these results are doubtful; see the notes after them.", "values": {"magnetic_order": "ferromagnetic", "kind_of_order_is_decided_in_this_method": false, "net_moment_μB_per_formula_unit": 0.48, "magnetisation_T": 0.072, "site_moments_μB": {"Ru1": -0.04, "Ru2": 0.26}, "spin_polarisation_at_fermi_level_percent": 43, "with_spin_orbit": {"sizes_of_spin_moments_μB": {"Ru": {"from": 0.03, "to": 0.19}}, "net_spin_moment_μB_per_formula_unit": 0.37}, "without_it_on_the_same_k_points": {"sizes_of_spin_moments_μB": {"Ru": {"from": 0.03, "to": 0.19}}, "net_spin_moment_μB_per_formula_unit": 0.36}, "list_of_orders": [{"order": "parallel spins", "energy_meV_per_magnetic_atom": 0}, {"order": "spins opposed in all of the Ru2–Ru2 pairs at 5.90 Å", "energy_meV_per_magnetic_atom": 1.6}, {"order": "no moments", "energy_meV_per_magnetic_atom": 6.0}]}, "structure": {"cell": {"a": 3.165, "c": 15.589}, "sites": [["Ta", "4e", 0, 0, 0.3941], ["Ru", "2a", 0, 0, 0], ["Ru", "4e", 0, 0, 0.1893]], "relaxed_in": "r²SCAN", "starting_structure": "a calculated one, made by putting other elements into a structure from the Materials Project or the Crystallography Open Database and relaxing it with the learned potential PET-OMat"}, "ground_state": {"method": "r²SCAN", "program": "dft", "energy_above_hull_meV_per_atom": 103}, "notes_on_the_results": {"notes": ["By their coarse meshes of k-points, the list's energies can be several meV off.", "The magnetic order is undecided, since the lowest states are too close to rank with confidence. One of them has opposed spins and no net moment, and the values are for another. DFT often gives a metal weak moments that the real one lacks, so this one's may not be real.", "This is the lowest state found from nine collinear starts. The list's distances and energies, per magnetic atom, are from rougher runs with fewer k-points, on the structure relaxed from parallel spins. With the full k-points, and relaxed only where that promised a gain, the best other state lies 1.0 meV per magnetic atom higher. The atoms that count as magnetic here are 2/3 of the Ru."]}}